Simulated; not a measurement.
{"formula": "Mg2ZnP2", "space_group": "P3m1", "property": "point defect", "of": {"defect": "P vacancy", "site": ["P", "1a", 0, 0, 0.6099]}, "method": {"name": "HSE06 supercell at one k-point, with the atoms held where r²SCAN left them after a search in PBEsol, and corrected for its size", "program": "VASP 6.6.1, with our DFT code for the band gap and the permittivities, and pydefect 0.10.1 for the correction", "known_error": "Seven anion vacancies' levels were 0.5 eV from measured ones on average."}, "notes": ["Charges from +3 to −1 were calculated, in a supercell of 50 atoms whose images lie 9.6 Å apart. There, at one mean-value k-point, away from Γ, VASP relaxed twelve defect structures with PBEsol, and then, with r²SCAN, the best at each charge that the defect held. A relaxation stops, often at its first step in the second functional, once it is predicted to gain under 4 meV more in the first or 8 meV in the second, and that gain is counted. One that runs out of steps may have up to 50 meV left. The size correction (after Kumagai and Oba) uses a static permittivity of 22 to 26 by axis. Of two sites it is on the one that is lowest at a charge of +3, by 0.13 eV in PBEsol. Its other charges were started only there, and on another site its levels may differ.", "The remaining notes are on the crystal's structure and ground state.", "The gap in r²SCAN is typically 20 to 30% too narrow, by our tests."], "caution": "Some of these results are doubtful; see the notes after them.", "values": {"host_band_gap_eV": 1.65, "stable_charges": [3, 2, 1, 0, -1], "further_charges_may_be_stable": true, "transition_levels": [{"charges": "+3/+2", "above_valence_band_eV": 0.08, "below_conduction_band_eV": 1.57}, {"charges": "+2/+1", "above_valence_band_eV": 0.21, "below_conduction_band_eV": 1.44}, {"charges": "+1/0", "above_valence_band_eV": 1.27, "below_conduction_band_eV": 0.38}, {"charges": "0/-1", "above_valence_band_eV": 1.3, "below_conduction_band_eV": 0.35}]}, "structure": {"cell": {"a": 4.015, "c": 6.551}, "sites": [["Mg", "1a", 0, 0, 0], ["Mg", "1b", "1/3", "2/3", 0.3596], ["Zn", "1c", "2/3", "1/3", 0.7272], ["P", "1a", 0, 0, 0.6099], ["P", "1c", "2/3", "1/3", 0.1335]], "relaxed_in": "r²SCAN", "starting_structure": "a calculated one from the Materials Project"}, "ground_state": {"method": "r²SCAN", "program": "our DFT code", "energy_above_hull_meV_per_atom": 15, "magnetic_order": "none"}, "notes_on_the_results": {"notes": ["VASP then ran HSE06 on five of the defect's structures and on the perfect cell, with the atoms held. Those are the states that were stable in r²SCAN or might become so, and the hybrid hasn't tested any other charge. The valence-band top is the perfect cell's highest level, moved by r²SCAN's step from its k-point to the true top, and the gap of 1.7 eV is HSE06's by our DFT code.", "As the Fermi level rises through the gap, the defect's charge seems to go from +3 to +2, then +1, then 0, then −1. (+3/+2) lies 0.08 eV above the valence-band top and 1.57 eV below the conduction-band bottom. (+2/+1) lies 0.21 eV above the valence-band top and 1.44 eV below the conduction-band bottom. (+1/0) lies 1.27 eV above the valence-band top and 0.38 eV below the conduction-band bottom. (0/−1) lies 1.30 eV above the valence-band top and 0.35 eV below the conduction-band bottom.", "Counting from the valence-band top, the study from r²SCAN's energies, in the same gap, has (+3/+2) at 0.10 eV; (+2/+1) at 0.27 eV; (+1/0) at 1.22 eV; (0/−1) at 1.32 eV.", "At a charge of +3, its 3 nearest Zn (at first 2.44 Å away) move about 0.55 Å outwards, and its 4 nearest Mg (at first 2.56 to 2.84 Å away) move about 0.15 Å outwards. At a charge of +2, with one unpaired electron, its 3 nearest Zn (at first 2.44 Å away) move about 0.35 Å outwards, and its 4 nearest Mg (at first 2.56 to 2.84 Å away) move by up to 0.2 Å outwards and 0.2 Å inwards. At a charge of +1, its 3 nearest Zn (at first 2.44 Å away) move about 0.15 Å outwards, and its 4 nearest Mg (at first 2.56 to 2.84 Å away) move by up to 0.1 Å outwards and 0.4 Å inwards. At a charge of 0, with one unpaired electron and 47% of the atoms' spin on two Zn, its 3 nearest Zn (at first 2.44 Å away) move by up to 0.2 Å outwards and 0.1 Å inwards, and its 4 nearest Mg (at first 2.56 to 2.84 Å away) move by up to 0.1 Å outwards and 0.5 Å inwards. At a charge of −1, its 3 nearest Zn (at first 2.44 Å away) move by up to 0.2 Å outwards and 0.4 Å inwards, and its 4 nearest Mg (at first 2.56 to 2.84 Å away) move by up to 0.1 Å outwards and 0.5 Å inwards.", "That near the valence-band top, and at so high a charge, (+3/+2) and (+2/+1) may not lie in the gap at all, given the error of the correction for the cell's size.", "The study in r²SCAN has these doubts, which the hybrid hasn't tested. With the Fermi level at the conduction-band bottom, Zn on P's site and a distant vacancy of Zn together cost 1.6 eV less, so there this vacancy may turn into such a pair. A separate search, for the crystal's doping limits, found this defect lower, with a formation energy at the valence-band top of 0.77 eV at a charge of +1, though perhaps on another site. So a stable charge or a level may be missing or wrong here.", "The charges +2 and 0 are stable by 0.07 eV at most, which is within this method's error, so they may not all be stable."]}, "run_times": {"this_property": ["Our DFT code, r²SCAN single point (5 atoms, 144 k-points): 5 s on 4 vCPUs (AMD EPYC).", "Our DFT code, HSE06 single point with band energies (5 atoms, 196 k-points, bands at 3 k-points): 33 s on 16 vCPUs (AMD EPYC).", "Our DFT code, r²SCAN single point with band energies (5 atoms, 243 k-points, bands at 4 k-points): 6 s on 4 vCPUs (AMD EPYC).", "Our DFT code, r²SCAN DFPT Γ-point phonons, permittivity and Born charges with their ground state (5 atoms, 196 k-points, 600-point k-mesh for the density and further k-points of its own for the field's response): 52 s on 4 vCPUs (AMD EPYC 9R45).", "pydefect, finite-size charge corrections, 17 runs: 2 to 3 s each on 4 vCPUs (AMD EPYC), summing to 37 s.", "Its runs, timed or not, include those on the perfect crystal, and the semilocal search for the defect's structures."]}}